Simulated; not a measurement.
{"formula": "EuCr(PO4)2", "space_group": "C2/c", "property": "relaxed structure and formation energy", "method": {"name": "r²SCAN+U (U = 1 eV on Cr)", "program": "dft", "known_error": "On oxides and halides with a U in our tests, it missed measured formation enthalpies by 0.03 eV per atom and volumes by 1% on average. Its competing phases and elements may have used any of our builds. Put on one zero, their energies agreed within 0.13 meV per atom in nine of ten, but about one magnetic run in fifty ended in another state."}, "notes": ["A learned potential took the relaxation's first steps, and DFT finished it. No distortion of lower symmetry was looked for, except any that an order of spins or orbitals brings, so the crystal may be unstable against one.", "The hull is built from a list of measured and predicted phases of these elements, in the same method. Most of those were relaxed by a learned potential and then loosely by DFT, which in a few left the potential's cell as it was.", "The energies of the metals with a U, and of O₂, F₂ and Cl₂, each have a shift that is fitted to measured formation enthalpies.", "The states at the Fermi level are averaged over about 0.1 eV.", "A label such as O1 counts that element's sites, in the structure's order.", "Our list of phases has no other structure of this formula, so none was compared.", "r²SCAN can make the volume of a compound of divalent Eu 5% too small. It also binds trivalent Eu too weakly, by about 0.6 eV for each Eu atom beyond its usual error, in our test against measurement.", "r²SCAN+U can choose the wrong magnetic order, or give one to a crystal that really has none."], "caution": "Some of these results are doubtful; see the notes after them.", "structure": {"cell": {"a": 15.719, "b": 5.165, "c": 7.923, "beta": 116.97}, "sites": [["Eu", "4e", 0, 0.6665, 0.25], ["Cr", "4c", 0.25, 0.25, 0], ["P", "8f", 0.1405, 0.2315, 0.2571], ["O", "8f", 0.0419, 0.2826, 0.0922], ["O", "8f", 0.136, 0.0312, 0.8487], ["O", "8f", 0.1567, 0.4568, 0.3994], ["O", "8f", 0.2228, 0.223, 0.2085]], "relaxed_in": "r²SCAN+U (U = 1 eV on Cr)", "before_relaxation": {"source": "a guess, made by putting other elements into another crystal's structure, and relaxing or resizing it with learned potentials", "space_group": "C2/c", "cell": {"a": 15.882, "b": 5.126, "c": 7.947, "beta": 117.52}, "sites": [["Eu", "4e", 0, 0.6647, 0.25], ["Cr", "4c", 0.25, 0.25, 0], ["P", "8f", 0.1417, 0.2338, 0.2568], ["O", "8f", 0.0434, 0.2876, 0.0918], ["O", "8f", 0.1367, 0.0305, 0.8466], ["O", "8f", 0.1579, 0.4571, 0.4008], ["O", "8f", 0.2221, 0.2279, 0.2066]]}}, "values": {"formation_energy_eV_per_atom": -2.769, "energy_above_hull_meV_per_atom": 2, "band_gap_eV": 0.0, "states_at_fermi_level_per_eV_per_atom": 0.43, "unenhanced_sommerfeld_coefficient_mJ_per_K2_per_mol_of_atoms": 1.02, "density_g_per_cm3": 4.56, "volume_Å3_per_atom": 11.94, "magnetic_order": "ferromagnetic", "kind_of_order_is_decided_in_this_method": false, "net_moment_μB_per_formula_unit": 9.0, "dimensions_of_bonding": 3, "is_polar": false, "nearest_neighbours_Å": {"P–O": 1.51, "Cr–O": 1.89, "Eu–O": 2.45}, "neighbours": {"Eu": "8 O at 2.45 to 2.58 Å", "Cr": "6 O (2 at 1.89, 2 at 1.99 and 2 at 2.01 Å) [CrO₆ octahedron, angles 84 to 96°]", "P": "4 O (1 at 1.51, 1 at 1.53 and 2 at 1.56 Å)", "O1": "1 P at 1.53 Å and 2 Eu at 2.50 and 2.58 Å", "O2 and O3": "1 P at 1.56 Å, 1 Cr at 1.99 to 2.01 Å (P–O–Cr 124 to 135°) and 1 Eu at 2.45 to 2.47 Å", "O4": "1 P at 1.51 Å and 1 Cr at 1.89 Å (P–O–Cr 141°)"}, "shortest_distances_of_other_pairs_Å": {"Eu–Cr": 3.53}, "lowest_mixture_of_other_formulas": [{"formula": "CrPO4", "space_group": "Imma", "share_of_atoms": 0.5, "formation_energy_eV_per_atom": -2.47, "structure_is_from": "the Materials Project"}, {"formula": "EuPO4", "space_group": "P2_1/c", "share_of_atoms": 0.5, "formation_energy_eV_per_atom": -3.071, "structure_is_from": "the Materials Project"}], "energy_above_that_mixture_meV_per_atom": 2}, "notes_on_the_results": {"notes": ["Through its 8 O, Eu shares edges with 2 Eu, 2 Cr and 2 P, and corners with 4 P. Through its 6 O, Cr shares edges with 2 Eu, and corners with 6 P. Through its 4 O, P shares an edge with 1 Eu, and corners with 2 Eu and 3 Cr.", "The formation energy is relative to distorted bcc Eu (antiferromagnetic in r²SCAN), Cr's fitted energy, black P (measured enthalpies usually start from red P or else from white P, which lies higher) and O₂'s fitted energy.", "The relaxed crystal is itself among the listed phases, one built by analogy with a form of SrTiP₂O₈.", "Its Eu has a moment of about 6 μB, which marks it as trivalent, or nearly so. The real trivalent ion has no moment in its ground state, since its orbital moment, which is left out here, cancels its spin. r²SCAN+U also puts its one empty majority-spin 4f level at or just above the Fermi level, which closes any real gap or makes it far too narrow.", "The magnetic order is undecided, since the lowest states are too close to rank with confidence.", "Occupations of the d shells' natural orbitals, out of 1 for each spin, with U = 1 eV on Cr: Cr, majority 0.98, 0.97, 0.88, 0.31, 0.28 and minority 0.25, 0.22, 0.11, 0.09, 0.07.", "The electrons with a U may settle in several states, and this is the lowest that a search found in this cell.", "Its Fermi level lies about 0.3 eV below a gap of about 2.7 eV, with 2 holes between them for every 24 atoms. r²SCAN puts europium's filled 4f states too high, which often closes a gap, and then makes its magnetic order unreliable. In that functional the crystal's electrons nearly fill whole bands, so the real one may well be a semiconductor."]}, "run_times": {"relaxation_and_ground_state": ["The learned potential PET-OMat, first guess at the structure, which DFT may not use (24 atoms): 10 s on 4 vCPUs (AMD EPYC).", "r²SCAN+U single point, 4 runs (24 atoms, spin-polarised): from 19 s (24 k-points, light settings) to 36 s (36 k-points) on 4 vCPUs (Intel Xeon), summing to 1.9 min.", "r²SCAN+U single point, 18 runs (spin-polarised): from 12 s (24 atoms, 72 k-points, light settings) to 6.1 min (96 atoms, 80 k-points) on 16 vCPUs, summing to 19 min.", "r²SCAN+U search for the lowest filling of the orbitals, 2 runs (24 atoms, 9 k-points, spin-polarised, light settings): 61 s to 5.2 min each on 4 vCPUs (Intel Xeon).", "r²SCAN+U relaxation, 2 runs (spin-polarised, 6 steps): 77 s (24 atoms, 135 k-points) and 2.6 min (96 atoms, 48 k-points) on 16 vCPUs.", "r²SCAN+U single point with band energies, 2 runs (24 atoms, 320 k-points, spin-polarised): 56 s (bands at 5 k-points) and 5.3 min (bands at 238 k-points) on 16 vCPUs (Intel Xeon).", "Together these used 8.4 vCPU-hours."]}}